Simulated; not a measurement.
{"series": "On bare bixbyite Y₂O₃(111), one Y atom takes one tfac after another", "what_changes": "their number", "about": "These values are gathered from the members' own records, and the series may have further members that aren't given here. A pair of members is compared in the methods that have both. The methods disagree on it if two put it in opposite orders, each by more than any stated margin, and it's otherwise too close to tell if one is within that margin. Signs are counted likewise. A percentage is null where the mean size is within the margin. Agreement between methods doesn't show that they're right.", "quantities": [{"quantity": "the energy to take up the last ligand from its acid, in eV", "methods_and_checks": ["A model of a step in thermal atomic layer etching. Materials and reagents are varied systematically, so this pair needn't be a known or workable etch. Each value is the energy of its equation's right side less the left, so a large positive one is a very unfavourable step. What isn't in square brackets is a gas. Each gas is the one written molecule, though some would condense or form dimers, as those of Al and Ga do strongly. Plane-wave PAW DFT, with no zero-point terms. Learned potentials proposed the structures, r²SCAN+rVV10 converged them, and any other method is a single point on those. RPBE has no dispersion term, so can put a state that dispersion binds, as it does a large adsorbed molecule, far too high. This sort missed our check against whether acetylacetone etches oxide powders continuously, a little or not at all, which tests only an order. Over 9 cases, the energy of an atom's whole removal from one flat face in r²SCAN+rVV10 put 7 of 20 like pairs (35%) in the measured order, where the mark was 75% and chance gives 50%. So these energies alone don't tell which oxides an acid etches. No other acid was tested. Split afterwards, 4 of 6 pairs of one valence were right, but only 3 of the other 14. The likely reason is that these energies lack the entropy of the gas that is used up, and so favour a metal that takes more ligands. With two or more ligands on the atom, one search alone can miss a far lower form. "], "members": [{"member": "1", "note": "[surface] + Htfac → [Y with 1 tfac, 1 H]. tfac is trifluoroacetylacetonate. By a learned potential, the surface with 1 tfac on its Y atom and 1 H on its O atoms is metastable by about 0.3 eV.", "r²SCAN+rVV10": -3.46, "HSE06-D3(BJ)": -3.34, "rev-vdW-DF2": -2.95, "RPBE": -1.52, "ωB97M-V": -3.69}, {"member": "2", "note": "[Y with 1 tfac, 1 H] + Htfac → [Y with 2 tfac, 2 H]. With 2 tfac, 2 of the surface's own O have changed site. That state's energy includes this, on which the methods can differ much. tfac is trifluoroacetylacetonate. By a learned potential, the surface with 2 tfac on its Y atom and 2 H on its O atoms is metastable by about 0.8 eV.", "r²SCAN+rVV10": -2.58, "HSE06-D3(BJ)": -2.36, "rev-vdW-DF2": -2.23, "RPBE": -0.95, "ωB97M-V": -2.7}, {"member": "3", "note": "[Y with 2 tfac, 2 H] + Htfac → [Y with 3 tfac, 3 H]. With 2 tfac, 2 of the surface's own O have changed site. That state's energy includes this, on which the methods can differ much. With 3 tfac, 1 of the surface's own O has changed site. That state's energy includes this, on which the methods can differ much. tfac is trifluoroacetylacetonate. By a learned potential, the surface with 3 tfac on its Y atom and 3 H on its O atoms is metastable by about 1.4 eV.", "r²SCAN+rVV10": -2.26, "HSE06-D3(BJ)": -2.31, "rev-vdW-DF2": -1.88, "RPBE": -0.56, "ωB97M-V": -2.36}], "agreement": {"margin": 0.03, "all methods but RPBE": {"on_each_member's_sign": {"agree": 3, "disagree": 0}, "on_each_pair's_order": {"agree": 3, "disagree": 0}}, "all methods": {"on_each_member's_sign": {"agree": 3, "disagree": 0}, "on_each_pair's_order": {"agree": 3, "disagree": 0}}, "HSE06-D3(BJ) against r²SCAN+rVV10": {"on_each_member's_sign": {"agree": 3, "disagree": 0}, "on_each_pair's_order": {"agree": 3, "disagree": 0}, "mean_difference": 0.0967, "mean_absolute_difference_as_percent_of_the_mean_size": 4.7, "mean_absolute_difference_in_changes_between_members_as_percent_of_their_mean_size": 22.5}, "rev-vdW-DF2 against r²SCAN+rVV10": {"on_each_member's_sign": {"agree": 3, "disagree": 0}, "on_each_pair's_order": {"agree": 3, "disagree": 0}, "mean_difference": 0.413, "mean_absolute_difference_as_percent_of_the_mean_size": 14.9, "mean_absolute_difference_in_changes_between_members_as_percent_of_their_mean_size": 13.3}, "ωB97M-V against r²SCAN+rVV10": {"on_each_member's_sign": {"agree": 3, "disagree": 0}, "on_each_pair's_order": {"agree": 3, "disagree": 0}, "mean_difference": -0.15, "mean_absolute_difference_as_percent_of_the_mean_size": 5.4, "mean_absolute_difference_in_changes_between_members_as_percent_of_their_mean_size": 10.8}, "RPBE against r²SCAN+rVV10": {"on_each_member's_sign": {"agree": 3, "disagree": 0}, "on_each_pair's_order": {"agree": 3, "disagree": 0}, "mean_difference": 1.76, "mean_absolute_difference_as_percent_of_the_mean_size": 63.5, "mean_absolute_difference_in_changes_between_members_as_percent_of_their_mean_size": 25.8}}}]}